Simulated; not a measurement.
{"formula": "BaPuCl6", "space_group": "R-3", "property": "refractive index and optical absorption", "method": {"name": "r²SCAN+rVV10 by independent particles, moved to HSE06's gap, without excitons, local fields, phonons or spin–orbit coupling", "program": "dft", "known_error": "We have no test on magnets, and in our tests on 54 other crystals with direct gaps over 1.2 eV, it missed the refractive index measured below the gap by 3% on average."}, "notes": ["Spin–orbit coupling, which is left out, splits a partly filled f shell, and may change the gap and this spectrum markedly.", "The onsets share the error of HSE06's gap. We have no test on such magnets, and in our tests on four magnetic dioxides of actinides HSE06 missed the measured gap by 0.3 eV on average.", "The remaining notes are on the crystal's structure and ground state.", "A partly filled 5f shell has several states in r²SCAN, and a calculation can end in one that is up to 0.1 eV per atom above the lowest, with another gap and another ranking of the magnetic orders.", "r²SCAN puts the filled 5f levels of plutonium too high and the empty ones too low, so the real gap may be much wider than r²SCAN's, as it was by 1.5 to 2 eV in our tests of three dioxides.", "r²SCAN+rVV10 can choose the wrong magnetic order, or give one to a crystal that really has none."], "caution": "Some of these results are doubtful; see the notes after them.", "structure": {"cell": {"a": 6.695, "c": 19.609}, "sites": [["Ba", "3a", 0, 0, 0], ["Pu", "3b", 0, 0, 0.5], ["Cl", "18f", -0.0002, 0.3814, 0.0878]], "relaxed_in": "r²SCAN+rVV10", "starting_structure": "a calculated one from the Open Quantum Materials Database"}, "values": {"refractive_index_at_long_wavelengths": 1.77, "electronic_permittivity": 3.13, "refractive_index_at_589_nm": 1.81, "refractive_index_at_589_nm_by_polarisation": {"across c": 1.8, "along c": 1.84}, "birefringence_at_long_wavelengths": 0.028, "birefringence_at_589_nm": 0.037, "abbe_number": 22, "onset_of_direct_absorption_at_1_per_μm_eV": 2.95, "onset_above_band_gap_eV": 0.13, "onset_of_direct_absorption_at_10_per_μm_eV": 4.0, "direct_absorption_at_589_nm_per_μm": 0, "efficiency_of_an_ideal_solar_cell_0.5_μm_thick_by_direct_absorption_percent": 2.9}, "ground_state": {"method": "r²SCAN+rVV10", "program": "dft", "energy_above_hull_meV_per_atom": 56, "magnetic_order": "ferromagnetic", "kind_of_order_is_decided_in_this_method": false}, "notes_on_the_results": {"notes": ["Every transition is moved up by 1.66 eV, which makes the least direct gap 2.93 eV, as in HSE06. The band gap in HSE06 is 2.82 eV, and without phonons nothing is absorbed between the two.", "The transition across r²SCAN+rVV10's least direct gap, at Γ, is forbidden or nearly so: its Kane energy 2|p|²/m is under 0.01 eV. No transition at that point up to 3.0 eV higher has a mean Kane energy of 1 eV.", "Some polarisation reaches 1 per μm at 2.93 eV, and at 3.53 eV all of them do, a spread of 0.59 eV. By axis, it is first reached at 3.48 eV across c and 2.93 eV along c. In between, the strongest absorption falls back to 0.14 per μm, at 3.40 eV.", "Up to 10 eV, the mean ε₂, smoothed by 0.1 eV, has 5 peaks, of which the lowest in energy and the most prominent are 1.1 at 4.1 eV, 2.1 at 6.0 eV, 3.0 at 7.2 eV and 3.5 at 8.8 eV.", "Sunlight (AM1.5G) offers 2.9 mA/cm² above the band gap of 2.82 eV, of which a film 500 nm thick on a mirror, with no reflection at its front, absorbs 1.3 by direct transitions. With only the radiative loss of a perfect absorber with that gap, a film's efficiency would be 2.9%. That is as uncertain as the absorption near the edge.", "The shift exceeds the gap that it corrects, so the strength of the absorption near the edge is uncertain. Where that absorption is strong, the index is uncertain too, even at long wavelengths. In a magnet one shift for all transitions is crude, and those within an ion's own shell, which colour many such crystals, are missing. With Pu, spin–orbit coupling could lower the edge by anything from almost nothing to about 1.2 eV, and no value from this spectrum is corrected for that. If p, d or f levels of Pu form a band edge, spin–orbit coupling mixes them, which can brighten a weak or forbidden transition, though not one that parity forbids, and can shrink the spread between polarisations. r²SCAN+rVV10 misplaces the f levels of Pu, so the transitions from or to them are unreliable.", "The remaining notes are on the crystal's structure and ground state.", "The ground state's moments on plutonium are the spins alone, without the orbital moments that spin–orbit coupling brings. The real moments on plutonium, and their order, may be quite different, or they may vanish.", "The magnetic order is undecided, since the lowest states are too close to rank with confidence.", "The gap depends on the order: in r²SCAN+rVV10 and on the same k-points, another state, with opposed spins and no net moment, has a gap that is 0.10 eV wider."]}, "run_times": {"this_property": ["HSE06 single point with band energies, 2 runs (8 atoms, 3×3×3 k-mesh, bands at 3 k-points, spin-polarised): 2.4 to 3.0 min each on 16 vCPUs (Intel Xeon).", "PBEsol+U single point, 2 runs (8 atoms, 16 k-points, spin-polarised): 10 to 17 s each on 4 vCPUs (Intel Xeon).", "PBEsol+U search for the lowest filling of the orbitals (8 atoms, 16 k-points, spin-polarised, light settings): 2.8 min on 4 vCPUs (Intel Xeon).", "r²SCAN+rVV10 single point with independent-particle optics, 2 runs (8 atoms, 196 k-points, spin-polarised): 31 s (1 k-point for the optics, 31 empty bands) and 2.6 min (62 empty bands, k·p interpolation between the k-points) on 16 vCPUs.", "Together these used 2.5 vCPU-hours."]}}